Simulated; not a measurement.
{"formula": "Ca2MnIr2", "space_group": "C2/c", "property": "magnetocrystalline anisotropy and orbital moments", "method": {"name": "r²SCAN with spin–orbit coupling, in the projected form, by second variation, summed by tetrahedra, without the spins' canting", "program": "dft", "known_error": "On 20 ferromagnetic metals in our tests, given their measured structures and orders, it had the measured easy direction for 16 and the anisotropy constant within a factor of two for 10, but another order can reverse its sign. r²SCAN has no unique form for spins that can tilt. On 60 random magnets with small cells, in the DFT code but with smearing, older PAW data and coarser k-meshes, the spin–orbit part in its multicollinear form, which we trust less, differed from the projected form's by a median of 21%, and had the other sign for 6."}, "notes": ["In the calculated order, spins are opposed in all of the Mn–Mn pairs at 4.03 Å and in none at 5.59 Å. The real crystal's pattern can be another.", "With so heavy an element, second variation can be a third off a self-consistent result.", "The anisotropy is for 0 K, and includes the dipolar energy. We haven't tested the orbital moments against measurements.", "The remaining notes are on the crystal's structure and ground state.", "r²SCAN can give a metal moments that are too large, or that the real one lacks, and can choose the wrong order."], "values": {"anisotropy_constant_MJ_per_m3": 4.75, "anisotropy_energy_meV_per_magnetic_atom": 3.1, "easy_axis": "[1 0 0.47]", "hard_axis": "b", "direction_is_clear_of_the_k_point_error": true, "orbital_moments_μB": {"spins along [1 0 0.47]": {"Ca": -0.006, "Mn": 0.06, "Ir": 0.036}, "spins along [−0.15 0 1]": {"Ca": -0.004, "Mn": 0.03, "Ir": 0.057}}}, "structure": {"cell": {"a": 9.603, "b": 5.714, "c": 7.775, "beta": 101.87}, "sites": [["Ca", "8f", 0.1493, 0.1335, 0.1471], ["Mn", "4e", 0, 0.5915, 0.25], ["Ir", "8f", 0.1336, 0.3576, 0.5032]], "relaxed_in": "r²SCAN", "starting_structure": "a calculated one from the Alexandria database"}, "ground_state": {"method": "r²SCAN", "program": "dft", "energy_above_hull_meV_per_atom": 0, "magnetic_order": "ferrimagnetic"}, "notes_on_the_results": {"notes": ["Spin–orbit coupling is added to the collinear state by second variation. In r²SCAN the spin moments within atomic spheres are Ca ±0.05; Mn 3.68 and −3.61; Ir 0.10 μB.", "The easiest direction is [1 0 0.47]. Spins along [−0.15 0 1] cost 3.09 meV per magnetic atom more, and along b, the hardest, 3.19. The barrier between the first two is K = 4.75 MJ/m³, to within about 0.17 from the k-points and how they are summed.", "In meV per magnetic atom, the energy along [−0.15 0 1] less that along [1 0 0.47] is made of +2.85 from spin–orbit coupling in second variation with smearing, +0.22 from removing the smearing and +0.02 from the dipolar fields between the atoms (without a sample's shape). Half the change in each element's spin–orbit energy is Ca +0.01, Mn −0.03, Ir +1.55. That splits what two elements cause together equally between them, and would add up to the first part if second order were exact. Here the shares add up to +1.53, which is far from it, so they are at best a rough guide to which element causes the anisotropy.", "Orbital moments are means over a site's atoms, projected on orthogonalised (Löwdin) atomic orbitals, in second variation, and positive where parallel to the atom's spin.", "The dipolar part is summed over the spin density of the run without spin–orbit coupling. It leaves out each atom's field on itself, taking an atom to be all the points that lie nearest to it. With touching spheres as the atoms, it would be +0.03 meV per magnetic atom, in place of +0.02.", "In its projected form, r²SCAN sees the spin density only along the direction that is being tested, so a tilt of the spins away from that direction has no exchange field. Symmetry lets the spins cant when they lie along some of these directions. The projected form leaves out the energy of that canting, which can exceed the whole anisotropy, and reverse its sign.", "The finest k-mesh has 5,184 points. The directions' energies are summed on it by tetrahedra, which have no smearing but converge more slowly with the k-mesh. The density, the spin and orbital moments and the elements' shares have a Gaussian smearing of 0.1 eV. The PAW data and the cutoff, of 627 eV, are the defaults of the DFT code."]}, "run_times": {"this_property": ["r²SCAN single point (10 atoms, 192 k-points, spin-polarised): 2.0 min on 8 vCPUs (Intel Xeon).", "NumPy and SciPy, dipolar sum over the spin density: 11 s on 8 vCPUs (Intel Xeon).", "r²SCAN single point with force-theorem magnetic anisotropy, continued from the converged state, 2 runs (10 atoms, 192 k-points, spin-polarised): 14 min (1,536-point k-mesh for the non-self-consistent bands) and 32 min (5,184-point k-mesh for the non-self-consistent bands) on 8 vCPUs (Intel Xeon).", "Together these used 6.5 vCPU-hours."]}}